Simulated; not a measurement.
{"formula": "SrCu3Au2", "space_group": "P6/mmm", "property": "relaxed structure and formation energy", "method": {"name": "r²SCAN", "program": "our DFT code", "known_error": "On alloys and other crystals with few anions or none in our tests, it missed measured formation enthalpies by 0.05 eV per atom and volumes by 1.5% on average. Its competing phases and elements may have used any of our builds. Put on one zero, their energies agreed within 0.13 meV per atom in nine of ten, but about one magnetic run in fifty ended in another state."}, "notes": ["A learned potential took the relaxation's first steps, and DFT finished it. No distortion of lower symmetry was looked for, except any that an order of spins or orbitals brings, so the crystal may be unstable against one.", "The values with spin–orbit coupling rest on a further run, with no atom moved. All the others leave it out. In our tests on six compounds, our DFT code and VASP differed by 0.01 eV per atom on average in the coupling's effect on the formation energy.", "The hull is built from a list of measured and predicted phases of these elements, in the same method. Most of those were relaxed by a learned potential and then loosely by DFT, which in a few left the potential's cell as it was.", "In our tests the cohesive energies of 22 transition metals missed by 0.4 eV per atom on average, and a compound carries its elements' errors in proportion.", "The states at the Fermi level are averaged over about 0.1 eV.", "The formation energy is relative to fcc Sr (ferromagnetic in r²SCAN, unlike the real metal; the moments lower that metal by about 8 meV per Sr atom), fcc Cu and fcc Au.", "Our list of phases has no other structure of this formula, so none was compared."], "values": {"formation_energy_eV_per_atom": -0.3, "energy_above_hull_meV_per_atom": 96, "cohesive_energy_eV_per_atom": 3.69, "band_gap_eV": 0.0, "states_at_fermi_level_per_eV_per_atom": 0.37, "unenhanced_sommerfeld_coefficient_mJ_per_K2_per_mol_of_atoms": 0.87, "density_g_per_cm3": 10.34, "volume_Å3_per_atom": 17.99, "magnetic_order": "none", "formation_energy_with_spin_orbit_eV_per_atom": -0.311, "band_gap_with_spin_orbit_eV": 0.0, "states_at_fermi_level_with_spin_orbit_per_eV_per_atom": 0.4, "dimensions_of_bonding": 3, "is_polar": false, "nearest_neighbours_Å": {"Cu–Au": 2.63, "Sr–Au": 3.14}, "neighbours": {"Sr": "6 Au at 3.14 Å and 12 Cu at 3.44 Å", "Cu": "4 Au at 2.63 Å, 4 Cu at 2.72 Å and 4 Sr at 3.44 Å [icosahedron]", "Au": "6 Cu at 2.63 Å, 3 Sr at 3.14 Å and 3 Au at 3.14 Å"}, "lowest_mixture_of_other_formulas": [{"formula": "SrAu2", "space_group": "Imma", "share_of_atoms": 0.5, "formation_energy_eV_per_atom": -0.793, "structure_is_from": "the Materials Project"}, {"formula": "Cu", "share_of_atoms": 0.5}], "energy_above_that_mixture_meV_per_atom": 96}, "structure": {"cell": {"a": 5.438, "c": 4.215}, "sites": [["Sr", "1a", 0, 0, 0], ["Cu", "3g", 0.5, 0, 0.5], ["Au", "2c", "1/3", "2/3", 0]], "relaxed_in": "r²SCAN", "before_relaxation": {"source": "a calculated one from the Open Quantum Materials Database", "space_group": "P6/mmm", "cell": {"a": 5.447, "c": 4.263}, "sites": [["Sr", "1a", 0, 0, 0], ["Cu", "3g", 0.5, 0, 0.5], ["Au", "2c", "1/3", "2/3", 0]]}}, "notes_on_the_results": {"notes": ["No lower state came from starting with parallel spins."]}, "run_times": {"relaxation_and_ground_state": ["The learned potential PET-MAD, first guess at the structure, which DFT may not use (6 atoms): 11 s on 4 vCPUs (Intel Xeon).", "Our DFT code, r²SCAN single point, 5 runs (6 atoms): from 7 s (441 k-points, light settings) to 13 s (972 k-points) on 4 vCPUs, summing to 50 s.", "Our DFT code, r²SCAN relaxation (6 atoms, 441 k-points, 4 steps): 13 s on 4 vCPUs (Intel Xeon).", "Our DFT code, r²SCAN relaxation (6 atoms, 972 k-points, 4 steps): 8 s on 16 vCPUs (AMD EPYC).", "Our DFT code, r²SCAN single point with band energies (6 atoms, 490 k-points, bands at 171 k-points): 12 s on 4 vCPUs (AMD EPYC).", "Our DFT code, r²SCAN single point with density of states (6 atoms, 189 k-points, 1,512-point k-mesh for the density of states): 11 s on 4 vCPUs (AMD EPYC).", "Our DFT code, r²SCAN+SOC single point with density of states (6 atoms, 189 k-points, 1,512-point k-mesh for the density of states): 13 s on 16 vCPUs (AMD EPYC).", "Together these used 12 vCPU-minutes."]}}